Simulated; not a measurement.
{"formula": "(H3O)SbF6", "space_group": "I2_13", "property": "relaxed structure and formation energy", "method": {"name": "r²SCAN+rVV10", "program": "dft", "known_error": "On molecular and organic crystals with hydrogen in our tests, none with a Hubbard U, it put 14 formation energies 0.1 eV per atom below their measured enthalpies, and made volumes 5% too small, on average. Its competing phases and elements may have used any of our builds. Put on one zero, their energies agreed within 0.13 meV per atom in nine of ten, but about one magnetic run in fifty ended in another state."}, "notes": ["The values with spin–orbit coupling rest on a further run, with no atom moved. All the others leave it out.", "The hull is built from a list of measured and predicted phases of these elements, in the same method. Most of those were relaxed by a learned potential and then loosely by DFT, which in a few left the potential's cell as it was.", "The formation energy leaves out zero-point energy, which matters with so much hydrogen.", "The cohesive energy is relative to free atoms, and not to free molecules.", "A label such as F1 counts that element's sites, in the structure's order.", "Our list of phases has no other structure of this formula, so none was compared.", "In a crystal of molecules, the gap in r²SCAN+rVV10 was typically 35 to 45% narrower than by G₀W₀ in our tests."], "values": {"formation_energy_eV_per_atom": -2.029, "energy_above_hull_meV_per_atom": 0, "cohesive_energy_eV_per_atom": 3.66, "band_gap_eV": 5.91, "gap_is_direct": false, "least_direct_gap_eV": 6.09, "density_g_per_cm3": 3.44, "volume_Å3_per_atom": 11.17, "magnetic_order": "none", "formation_energy_with_spin_orbit_eV_per_atom": -2.025, "band_gap_with_spin_orbit_eV": 5.92, "least_direct_gap_with_spin_orbit_eV": 6.09, "dimensions_of_bonding": 0, "is_polar": false, "nearest_neighbours_Å": {"O–H": 0.99, "H–F": 1.59, "Sb–F": 1.87}, "neighbours": {"Sb": "6 F (3 at 1.87 and 3 at 1.92 Å) [SbF₆ octahedron, angles 86 to 92°]", "O": "3 H at 0.99 Å", "H": "1 O at 0.99 Å, facing 1 F at 1.59 Å (O–H···F 175°)", "F1": "1 Sb at 1.87 Å", "F2": "1 H at 1.59 Å (bonded to another atom) and 1 Sb at 1.92 Å"}, "lowest_mixture_of_other_formulas": [{"formula": "SbO2H5F6", "space_group": "P-1", "share_of_atoms": 0.636, "formation_energy_eV_per_atom": -1.838, "structure_is_from": "the Materials Project"}, {"formula": "SbF5", "space_group": "I4/m", "share_of_atoms": 0.234, "formation_energy_eV_per_atom": -2.438, "structure_is_by_analogy": true}, {"formula": "SbH7F12", "space_group": "C2/m", "share_of_atoms": 0.13, "formation_energy_eV_per_atom": -1.918, "structure_is_from": "the Materials Project"}], "energy_above_that_mixture_meV_per_atom": -41}, "measured": ["Measured at an unlisted temperature: a = 10.120 Å (Acta Crystallographica B 47, 206, 1991; COD 2107258). The relaxed volume is 5.2% smaller. In the measured cell, the relaxed fractional coordinates put every atom within 0.26 Å of its measured place.", "Measured: volume 11.78 Å³/atom (diffraction)."], "structure": {"cell": {"a": 9.943}, "sites": [["Sb", "8a", 0.2489, 0.2489, 0.2489], ["O", "8a", -0.0059, -0.0059, -0.0059], ["H", "24c", 0.0459, 0.4465, 0.9247], ["F", "24c", 0.1032, 0.1492, 0.3144], ["F", "24c", 0.1008, 0.3576, 0.8038]], "relaxed_in": "r²SCAN+rVV10", "before_relaxation": {"source": "a measured one from the Crystallography Open Database", "space_group": "I2_13", "cell": {"a": 10.12}, "sites": [["Sb", "8a", 0.2502, 0.2502, 0.2502], ["O", "8a", 0.0015, 0.0015, 0.0015], ["H", "24c", 0.048, 0.441, 0.928], ["F", "24c", 0.1038, 0.1443, 0.298], ["F", "24c", 0.1178, 0.3547, 0.8221]]}}, "notes_on_the_results": {"notes": ["DFT reaches this structure both by itself and after a learned potential has taken the relaxation's first steps. No distortion of lower symmetry was looked for, except any that an order of spins or orbitals brings, so the crystal may be unstable against one.", "Its volume ends 5% smaller than in the measured structure from which it began. The calculation leaves out thermal and zero-point expansion.", "The strongest bonds, judged by their lengths, form separate SbF₆ and H₃O groups, and the shortest contact between those is H–F at 1.59 Å. Between atoms other than H it is O–F at 2.58 Å.", "The formation energy is relative to rhombohedral Sb, O₂ molecules, H₂ molecules and F₂ molecules.", "The relaxed crystal is itself among the listed phases, one from the Materials Project, and the Materials Project or the COD lists a sample in its space group.", "No moments survive from a start with parallel spins.", "The band gap is indirect, from H to Γ. The least direct gap lies at Γ."]}, "run_times": {"relaxation_and_ground_state": ["The learned potential PET-MAD, first guess at the structure, which DFT may not use (44 atoms): 14 s on 4 vCPUs (Intel Xeon).", "r²SCAN+rVV10 single point (44 atoms, 3×3×3 k-mesh, spin-polarised): 3 s on one H100 GPU.", "r²SCAN+rVV10 single point (44 atoms, 3×3×3 k-mesh, spin-polarised): 13 s on 16 vCPUs (AMD EPYC).", "r²SCAN+rVV10 single point (44 atoms, 3×3×3 k-mesh): 13 s on 4 vCPUs (Intel Xeon 6975P-C).", "r²SCAN+rVV10 relaxation (44 atoms, 3×3×3 k-mesh, 9 steps): 51 s on 4 vCPUs (Intel Xeon 6975P-C).", "r²SCAN+rVV10 relaxation, 2 runs (44 atoms): 10 s (3×3×3 k-mesh, 7 steps) and 10 s (5×5×5 k-mesh, 2 steps) on 16 vCPUs.", "r²SCAN+rVV10 single point with band energies (44 atoms, 3×3×3 k-mesh, bands at 25 k-points): 3 s on one H100 GPU.", "r²SCAN+rVV10 single point with band energies (44 atoms, 3×3×3 k-mesh, bands at 14 k-points): 11 s on 16 vCPUs (Intel Xeon).", "r²SCAN+rVV10 single point with band energies (44 atoms, 3×3×3 k-mesh, bands at 19 k-points): 55 s on 4 vCPUs (Intel Xeon 6975P-C).", "r²SCAN+rVV10+SOC single point with band energies, 2 runs (44 atoms, 3×3×3 k-mesh, bands at 8 k-points): 17 to 31 s each on 16 vCPUs.", "Together these used 33 vCPU-minutes and 6 s of an H100."]}}